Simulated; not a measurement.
{"property": "adsorption energy", "adsorbate": "aniline", "adsorbate_name": "aniline", "adsorbate_formula": "C6H7N", "surface": "bare hexagonal La₂O₃(0001)", "series": ["Adsorption of aniline on bare oxides, changing the oxide", "Adsorption of aniline on hexagonal La₂O₃(0001), changing how the surface is ended"], "definition": "The energy of the slab with one adsorbate, less those of the relaxed clean slab and the free adsorbate, so that a negative one means binding. It has no zero-point, thermal or spin–orbit term.", "method": "Plane-wave PAW DFT, with a dipole correction and Gaussian smearing of 0.01 eV, extrapolated to none. r²SCAN+rVV10 relaxed the slabs at a cutoff of 570 eV with the Γ point. rev-vdW-DF2, RPBE-D3, HSE06-D3 and ωB97M-V are self-consistent single points on those structures, at 510 eV (570 for ωB97M-V). D3 is the dftd3 library's, with zero damping for RPBE and Becke–Johnson damping for HSE06. The free adsorbate is in a box, at Γ, relaxed from a conformer that the learned potential OrbMol chose. The DFT code's cutoffs are the middle of a smooth edge, and its single points have its search for lower electronic states. The slab's runs have no spin, and that with the adsorbate was tested for a magnetic state.", "slab": "The slab was cut from the bulk crystal, with 2 layers of five planes, of which the lowest is held. Its back is bare and relaxed. Its cell has 54 O and 36 La, and one adsorbate on one side, which is 0.83 per nm².", "search": "The learned potential PET-MAD with D3 and another learned potential proposed poses from 240 starts and 64 further moves. DFT took a few steps in 10 trials, and went on to relax 4. The search was for the whole molecule, and didn't look for its reactions, whose products may lie much lower. Starts were put in contact, so a barrier may lie between the gas and a structure here.", "known_errors": "Against 25 measured energies of small molecules on bare MgO, TiO₂ and ZnO, r²SCAN+rVV10 passed our check. It missed them by 0.12 eV on average (20% of their mean), always binding too strongly, and changes between like cases by 0.08 eV (23%). The other methods' errors in the energies were 9% in rev-vdW-DF2, 17% in RPBE-D3, 24% in HSE06-D3 and 19% in ωB97M-V. In 76 adsorptions of molecules on silicon and, less often, its oxide and nitride, mostly weak ones, the mean differences from our values corrected to CCSD(T) were 8% (0.05 eV) for r²SCAN+rVV10, 10% for rev-vdW-DF2, 12% for ωB97M-V, 15% for RPBE-D3 and 17% for HSE06-D3. In 70 random cases, two searches that were at least as thorough as this one differed by over 0.05 eV in five (by up to 1.2 eV, or about 50%), and in a sixth only one of them found a minimum with the molecule whole. So a lower structure is missed in a few per cent or more. In 25 cases, 1.3 to 2 times the area moved the energy by 0.02 eV on average (1%), and 0.19 at most. In 27 cases on nine crystalline faces, a slab half as thick again moved it by 0.01 eV on average (1%) and 0.08 at most, but on rutile TiO₂(110) the thickness moved it by up to 0.3 eV (12%).", "adsorption_energy_eV": {"r²SCAN+rVV10": -1.16, "rev-vdW-DF2": -0.95, "RPBE-D3": -0.83, "HSE06-D3": -1.3, "ωB97M-V": -1.16}, "agreement": "The 5 functionals agree on the sign. They span 0.47 eV, or 41% of r²SCAN+rVV10's value.", "log10_of_the_desorption_rate_per_s": {"about": "Only an estimate, which takes the binding energy for the barrier. Its prefactor of 1e16 per second is assumed, and could be off by two or three powers of ten. Each 0.1 eV of error in the energy is about another, and r²SCAN+rVV10 mostly binds too strongly, so the true rate is probably higher, and may lie outside the range. A reaction may come first.", "150 °C": {"r²SCAN+rVV10": 2, "range_over_the_functionals": [1, 6]}, "300 °C": {"r²SCAN+rVV10": 6, "range_over_the_functionals": [5, 9]}}, "in_r²SCAN+rVV10": {"geometry": {"about": "A bond here is a distance within 0.4 Å of the sum of two covalent radii, or 0.3 Å with H.", "binding": "Its N is bonded to 1 La of the surface; 3 of its C are each bonded to 1 La of the surface. It donates 2 hydrogen bonds. Within the slab 1 La–O bond formed.", "bonds_to_the_surface": {"adsorbate N (which had bonds to 1 C and 2 H) to surface La (which had bonds to 6 O)": {"ang": [2.97], "bond_index_ICOBI": [0.11]}, "adsorbate C (which had bonds to 2 C and 1 H) to surface La (which had bonds to 6 O)": {"ang": [3.16, 3.17], "bond_index_ICOBI": [0.08, 0.07]}, "adsorbate C (which had bonds to 2 C and 1 N) to surface La (which had bonds to 6 O)": {"ang": [3.18], "bond_index_ICOBI": [0.04]}}, "hydrogen_bonds_ang": [{"adsorbate N–H···O": 2.15}, {"adsorbate N–H···O": 2.16}], "height_of_its_lowest_N_over_the_outermost_O_ang": 2.3, "its_most_changed_bonds_free_and_adsorbed_ang": {"C–N": [[1.39, 1.376]], "N–H": [[1.007, 1.017], [1.007, 1.017]]}, "largest_move_in_the_slab_but_for_H_ang": {"O": 0.71}, "shortest_distance_to_its_periodic_images_ang": 6.44}, "parts_of_the_energy_eV": {"straining_the_slab": 0.3, "straining_the_adsorbate": 0.03, "between_its_periodic_images_without_the_slab": 0.0, "joining_the_two_in_those_shapes": -1.49}, "rVV10's_term_within_the_whole_eV": -0.5, "bader_charges_e": {"net_on_the_adsorbate's_atoms": 0.01, "at_its_closest_bonds_before_and_after": {"adsorbate N (which had bonds to 1 C and 2 H)": [-1.15, -1.25], "adsorbate C (which had bonds to 2 C and 1 H)": [-0.01, -0.06], "adsorbate C (which had bonds to 2 C and 1 N)": [0.42, 0.43], "surface La (which had bonds to 6 O)": [2.09, 2.07]}}, "dipole_of_the_free_adsorbate_debye": 1.7, "shift_of_the_vacuum_level_on_adsorption_eV": -0.12, "other_relaxed_structures": [{"binding": "3 of its C are each bonded to 1 La of the surface. It donates 2 hydrogen bonds.", "closest_bonds": ["adsorbate C (which had bonds to 2 C and 1 H) to surface La (which had bonds to 6 O), 3.14 Å", "adsorbate C (which had bonds to 2 C and 1 H) to surface La (which had bonds to 6 O), 3.14 Å"], "energy_from_the_same_zero_eV": -1.14}, {"binding": "Its N is bonded to 1 La of the surface.", "closest_bonds": ["adsorbate N (which had bonds to 1 C and 2 H) to surface La (which had bonds to 6 O), 2.80 Å"], "energy_from_the_same_zero_eV": -1.13}], "structure": {"about": "In Å, from the slab's nearest atom, with z along the outward normal.", "cell_ang": [[11.786, 0.0, 0.0], [-5.893, 10.207, 0.0], [0.0, 0.0, 31.0]], "adsorbate": ["N 1.95 -0.73 2.15", "C 1.96 -2.11 2.20", "C 0.76 -2.84 2.23", "C 0.78 -4.22 2.27", "C 1.98 -4.92 2.27", "C 3.18 -4.21 2.27", "C 3.17 -2.82 2.23", "H 1.09 -0.29 1.83", "H 2.81 -0.28 1.83", "H -0.19 -2.30 2.24", "H -0.16 -4.77 2.32", "H 1.99 -6.01 2.30", "H 4.12 -4.73 2.32", "H 4.11 -2.27 2.24"], "nearest_atoms_of_the_slab": ["O 0.00 0.00 0.00", "O 3.91 0.00 0.00", "La 1.96 -1.07 -0.80", "La 3.99 -4.59 -0.76", "La -0.08 -4.59 -0.76", "O -1.98 -3.43 -0.06", "O 5.89 -3.43 -0.06", "O -0.03 -6.82 -0.06", "O 3.94 -6.82 -0.06", "O 1.96 -3.42 -0.85", "La 1.96 -7.93 -0.71", "La 5.87 -1.15 -0.71", "La -1.96 -1.15 -0.71", "La -0.02 2.25 -0.72", "La 3.93 2.25 -0.72"]}}, "orbital_levels_from_the_vacuum_eV": {"about": "A thin slab's edges differ from a thick crystal's, and may be those of either face. An empty level within 1.2 eV of the vacuum is left out.", "r²SCAN+rVV10": {"clean_slab_over_the_whole_zone": {"highest_filled": -5.74, "lowest_empty": -1.34}, "free_adsorbate": {"highest_filled": -5.13}, "clean_slab_on_the_mesh": {"highest_filled": -5.81, "lowest_empty": -1.34}, "with_the_adsorbate_on_the_mesh": {"highest_filled": -5.48, "lowest_empty": -2.02, "shares_of_those_on_the_adsorbate": [0.46, 0.78]}}, "HSE06": {"clean_slab_over_the_whole_zone": {"highest_filled": -6.36}, "free_adsorbate": {"highest_filled": -5.62}, "clean_slab_on_the_mesh": {"highest_filled": -6.44}, "with_the_adsorbate_on_the_mesh": {"highest_filled": -5.98, "lowest_empty": -1.66, "shares_of_those_on_the_adsorbate": [0.71, 0.79]}}}, "runs_below": "They are those on the slab with its adsorbate, and any that ran out of memory. The references' had like inputs, and are left out with their warnings. The first steps were stopped after six on purpose, which the DFT code can call a failure.", "run_times": ["relaxations with a learned potential, and not DFT (104 atoms): 31 s on one shared H100.", "search for poses with the learned potential PET-MAD-S 1.6.0 and D3 (104 atoms): 2,143 s on 16 vCPUs (AMD EPYC).", "r²SCAN+rVV10 first steps from several poses in the DFT code, 3 runs (104 atoms): 203 to 562 s each on 8 vCPUs (AMD EPYC).", "r²SCAN+rVV10 relaxation, 4 runs (104 atoms): 199 to 610 s each on 8 vCPUs (AMD EPYC).", "r²SCAN+rVV10 single point, 3 runs (104 atoms): 288 to 400 s each on 8 vCPUs (AMD EPYC).", "rev-vdW-DF2 and RPBE single points (104 atoms): 92 s on 8 vCPUs (AMD EPYC).", "HSE06 single point (104 atoms): 14 s on one H200.", "ωB97M-V single point (104 atoms): 30 s on one H200."]}